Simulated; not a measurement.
{"formula": "AlN", "space_group": "P6_3mc", "property": "point defect", "of": {"defect": "La on Al's site"}, "method": {"name": "DD-RSH-CAM supercell at one k-point, with the atoms relaxed from where r²SCAN left them after a search in PBEsol, and corrected for its size, with r²SCAN's changes of energy in a larger supercell of 156 atoms", "program": "VASP 6.6.1, with our DFT code for the band gap and the permittivities, and pydefect 0.10.1 for the correction", "known_error": "This sort of defect wasn't checked systematically, but donors' levels deeper than 0.1 eV were 0.4 eV from measured ones on average, and anion vacancies' 0.2 eV; those tests had no larger supercell and no relaxation in the hybrid. This method failed a later check on impurities of many sorts, though it would have passed without the cases in Ge. It missed 6 of 24 measured levels, and we allowed at most a fifth. With each missed one put at a band edge, it was off by 19% of the gap on average, and a guess of mid-gap by 28%. That leaves out 82 more, which it hadn't settled or hadn't been run for. Of the 17 in hosts other than Ge it missed 3, and was off by 14%, against that guess's 25%."}, "notes": ["Charges from +2 to −4 were calculated, in a supercell of 64 atoms whose images lie 9.6 Å apart. There, at one mean-value k-point, away from Γ, VASP relaxed 30 defect structures with PBEsol, and then, with r²SCAN, the best at each charge that the defect held. A relaxation stops, often at its first step in the second functional, once it is predicted to gain under 4 meV more in the first or 8 meV in the second, and that gain is counted. One that runs out of steps may have up to 50 meV left. The size correction (after Kumagai and Oba) uses a static permittivity of 7.7 to 9.1 by axis.", "VASP then relaxed the perfect cell and eight of the defect's structures in DD-RSH-CAM, on the same lattice. The perfect cell's atoms hardly moved. The valence-band top is the perfect cell's highest level, moved by r²SCAN's step from its k-point to the true top, and the gap of 6.5 eV is DD-RSH-CAM's by our DFT code. DD-RSH-CAM's share of exact exchange falls from 100% at short range to 24% at long range, which is the inverse of the crystal's electronic permittivity, and is half way between at 0.3 Å.", "Where La has a partly filled d or f shell, its levels are less sure, since its starting structures and spins come from semilocal functionals, and a hybrid too can misplace such a shell.", "An electron that might trap itself beside it wasn't sought. Only the nearest neighbours are listed, so longer bonds may be left out.", "The remaining notes are on the crystal's structure and ground state.", "The gap in r²SCAN is typically 20 to 30% too narrow, by our tests."], "caution": "Some of these results are doubtful; see the notes after them.", "structure": {"cell": {"a": 3.107, "c": 4.979}, "sites": [["Al", "2b", "1/3", "2/3", 0], ["N", "2b", "1/3", "2/3", 0.3816]], "relaxed_in": "r²SCAN", "starting_structure": "a measured one from the Crystallography Open Database"}, "values": {"host_band_gap_eV": 6.47, "stable_charges": [1, 0], "further_charges_may_be_stable": true, "transition_levels": [{"charges": "+1/0", "above_valence_band_eV": 1.26, "below_conduction_band_eV": 5.21}], "capture_of_a_carrier": {"charge_before": 1, "captures": "electron", "zero_phonon_line_eV": 5.21, "relaxation_energy_eV": 0.85, "mean_phonon_energy_meV": 73, "huang_rhys_factor": 11.5, "classical_barrier_to_nonradiative_capture_eV": 5.64, "emission_peak_if_radiative_eV": 4.37, "emission_width_at_300_K_eV": 0.62}}, "ground_state": {"method": "r²SCAN", "program": "our DFT code", "energy_above_hull_meV_per_atom": 0, "magnetic_order": "none"}, "notes_on_the_results": {"notes": ["With r²SCAN, VASP also relaxed the states that are stable or nearly so in a larger supercell, of 156 atoms whose images lie 12.3 Å apart, and corrected them likewise. That changed their energies by −0.05 eV at +2, −0.08 eV at +1, −0.05 eV at 0 and −0.07 eV at −1. DD-RSH-CAM wasn't run in that cell, and its energies at those charges are given the same changes.", "As the Fermi level rises through the gap, the defect's charge goes from +1 to 0. (+1/0) lies 1.26 eV above the valence-band top and 5.21 eV below the conduction-band bottom. No negative state was found to be stable in the gap (though the crossing (0/−1) lies only 0.02 eV inside the conduction band).", "Counting from the valence-band top, the study from r²SCAN's energies, in HSE06's gap of 5.6 eV, has (+2/+1) unsettled at 0.02 eV; (+1/0) at 0.90 eV. That puts (+1/0) 4.70 eV below HSE06's conduction-band bottom. That study's energy at a charge of +1 isn't plain r²SCAN's, whose self-interaction tends to spread a carrier. The trapped hole's energy is taken from its orbital, as calculated in the same structure without that carrier. Not all of that study's levels are settled.", "At a charge of 0, it has 4 N at 2.26 to 2.32 Å, where Al had 4 N at 1.89 Å. At a charge of +1, with one unpaired electron and 68% of the atoms' spin on one N, it has 4 N at 2.24 to 2.30 Å, where Al had 4 N at 1.89 Å.", "At a charge of −4 the run of a structure that isn't among the stable ones in r²SCAN didn't finish soundly, and is left out.", "The defect's own relaxation in DD-RSH-CAM gained 0.03 eV at +2, 0.04 eV at +1, 0.01 eV at 0, 0.01 eV at −1, 0.02 eV at −2 and 0.02 eV at −3. With self-interaction taken out, the study in r²SCAN traps a hole 0.90 eV from the valence-band top, at a charge of +1. Methods can differ by half an eV or more on such a carrier, even on one structure.", "At a charge of +1 the defect can capture an electron from the conduction-band bottom, which frees 5.21 eV. The atoms then move, by 2.2 amu^½ Å in mass-weighted distance, and give 0.85 eV to phonons, so the emission peaks at 4.37 eV. Of that relaxation, 0.23 eV is the correction for the cell's size, mostly for the ions' polarisation beyond it. The motion and its forces are only those within the cell. By the forces that set off that motion, the phonons' mean energy is 73 meV, and so the Huang–Rhys factor is 12. That makes the band 0.59 eV wide at half its height in the cold, and 0.62 eV at 300 K. The two states' parabolas cross 5.6 eV up, which is the classical barrier to capture without light. Any error in DD-RSH-CAM's gap passes into these energies. Stiff modes rule the phonons' mean energy, so the Huang–Rhys factor is a lower bound. This hybrid's light wasn't checked against measurement.", "The functionals r²SCAN and DD-RSH-CAM agree that this defect can turn positive (a donor level), and that it is stable at a charge of +1 and 0. A level counts here however deep it is, and needn't dope the crystal. Further charges may be stable in each. The defect has no settled list of charges in HSE06. The one level that can be compared is (+1/0): r²SCAN and DD-RSH-CAM put it 16% and 19% of the way up their gaps, and differ by 3% of the gap. Levels that aren't settled in HSE06 are left out of this comparison, and the functionals may differ more on those. These results aren't independent: each hybrid starts from r²SCAN's structures and spins and tries no other charge, and r²SCAN takes HSE06's band edges.", "Across a series of dopants on Al's site in this crystal, r²SCAN, HSE06 and DD-RSH-CAM mostly agree on the trend of the levels that all three give as values. Among 11 dopants, 52 pairs of those levels have the same charges and lie at least 5% of the gap apart in some functional, and all three put 49 of these pairs in the same order. That leaves out any level that one of them doesn't settle, on which they may agree less. On whether a dopant can turn positive, negative, both or neither anywhere in the gap, they agree for 10 of the 13 whose stable charges all three give.", "The remaining notes are on the crystal's structure and ground state.", "Only estimates put some other structures of this formula higher, so one may still be lower. They rest partly on a stored DFT result in our DFT code's r²SCAN, and partly on structures that a learned potential relaxed, and DFT didn't."]}, "run_times": {"this_property": ["Our DFT code, r²SCAN DFPT permittivity and Born charges with their ground state (4 atoms, 320 k-points, further k-points of its own for the field's response): 12 s on 4 vCPUs (Intel Xeon).", "Our DFT code, RPA@r²SCAN dielectric matrix at one q-point with its ground state (4 atoms, 18 k-points, 374 empty bands, 150 eV screening cutoff): 3 s on 4 vCPUs (AMD EPYC).", "Our DFT code, DD-RSH-CAM single point (4 atoms, 144 k-points): 3 s on 16 vCPUs (AMD EPYC).", "Our DFT code, r²SCAN single point (4 atoms, 320 k-points): 4 s on 4 vCPUs (AMD EPYC).", "Our DFT code, HSE06 single point (4 atoms, 144 k-points): 3 s on 16 vCPUs (AMD EPYC).", "Our DFT code, r²SCAN single point with band energies (4 atoms, 600 k-points, bands at 4 k-points): 4 s on 4 vCPUs (AMD EPYC).", "Our DFT code, r²SCAN DFPT Γ-point phonons, permittivity and Born charges with their ground state (4 atoms, 320 k-points, further k-points of its own for the field's response): 8 s on 4 vCPUs (Intel Xeon).", "pydefect, finite-size charge corrections, 51 runs: 2 to 4 s each on 4 vCPUs, summing to 2.2 min.", "Its runs, timed or not, include those on the perfect crystal, and the semilocal search for the defect's structures."]}}